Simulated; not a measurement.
{"formula": "MgV8(PO4)12", "space_group": "P1", "property": "Bader charges", "method": {"name": "r²SCAN+U (U = 1 eV on V), with Bader's analysis of the density", "program": "our DFT code", "known_error": "In our tests on over 100 crystals, our DFT code's and VASP's mean charges of an element differed by 0.01 e in the median, and by about 0.3 e at most, in perchlorates, where our DFT code's match a calculation with all the electrons."}, "notes": ["Sites are numbered by element in the order of the structure's list, and are given only where an element's atoms differ by 0.05 e or more.", "A Bader charge is not an oxidation state: in a salt it's usually smaller, and in an alloy it also counts how the atoms share the space.", "Our own script averages the atoms' charges, and gives any maximum of the density on a bond between two like atoms of a non-metal or metalloid to those atoms.", "The remaining notes are on the crystal's structure and ground state.", "r²SCAN+U can choose the wrong magnetic order, or give one to a crystal that really has none.", "A U can give moments to a compound with one d electron that really has none, as it does the metal SrVO₃, and VO₂, whose ions really pair."], "caution": "The crystal's structure or ground state is in some doubt; see the notes after the results.", "structure": {"cell": {"a": 8.367, "b": 8.48, "c": 11.688, "alpha": 90.44, "beta": 89.94, "gamma": 90.15}, "sites": [["Mg", "1a", -0.0244, -0.0057, -0.023], ["V", "1a", 0.158, 0.7507, 0.6348], ["V", "1a", 0.165, 0.6823, 0.1356], ["V", "1a", 0.1662, 0.2513, 0.3712], ["V", "1a", 0.1719, 0.2071, 0.8635], ["V", "1a", 0.6545, 0.1916, 0.1411], ["V", "1a", 0.6579, 0.6866, 0.8749], ["V", "1a", 0.6571, 0.75, 0.3792], ["V", "1a", 0.6652, 0.2472, 0.6358], ["P", "1a", 0.0156, 0.6036, 0.398], ["P", "1a", 0.0217, 0.3282, 0.114], ["P", "1a", 0.2963, 0.8286, 0.8978], ["P", "1a", 0.3099, 0.1016, 0.6046], ["P", "1a", 0.3817, 0.9683, 0.2474], ["P", "1a", 0.4428, 0.4712, 0.2635], ["P", "1a", 0.5211, 0.6047, 0.6144], ["P", "1a", 0.5257, 0.333, 0.9008], ["P", "1a", 0.7974, 0.8252, 0.1122], ["P", "1a", 0.8017, 0.1046, 0.3969], ["P", "1a", 0.878, 0.9721, 0.7471], ["P", "1a", 0.9389, 0.4717, 0.7608], ["O", "1a", 0.0044, 0.5888, 0.6769], ["O", "1a", 0.0329, 0.4267, 0.4143], ["O", "1a", 0.0593, 0.4949, 0.0778], ["O", "1a", 0.0606, 0.6546, 0.2775], ["O", "1a", 0.0549, 0.2122, 0.0146], ["O", "1a", 0.083, 0.3876, 0.819], ["O", "1a", 0.1163, 0.7009, 0.4839], ["O", "1a", 0.1267, 0.2821, 0.2154], ["O", "1a", 0.2049, 0.1983, 0.5236], ["O", "1a", 0.2126, 0.7752, 0.7866], ["O", "1a", 0.2173, 0.9872, 0.9309], ["O", "1a", 0.2503, 0.7093, 0.991], ["O", "1a", 0.2475, 0.8818, 0.1857], ["O", "1a", 0.2703, 0.151, 0.7269], ["O", "1a", 0.2944, 0.9246, 0.5883], ["O", "1a", 0.3148, 0.0875, 0.3309], ["O", "1a", 0.3425, 0.6005, 0.6295], ["O", "1a", 0.3418, 0.4002, 0.3584], ["O", "1a", 0.3526, 0.2835, 0.9302], ["O", "1a", 0.3485, 0.5873, 0.1915], ["O", "1a", 0.4757, 0.839, 0.8835], ["O", "1a", 0.4848, 0.854, 0.3198], ["O", "1a", 0.4859, 0.1475, 0.5812], ["O", "1a", 0.4891, 0.043, 0.1543], ["O", "1a", 0.5152, 0.3549, 0.1781], ["O", "1a", 0.5272, 0.5128, 0.9136], ["O", "1a", 0.5629, 0.2888, 0.7761], ["O", "1a", 0.5653, 0.7194, 0.516], ["O", "1a", 0.5879, 0.4425, 0.5822], ["O", "1a", 0.5813, 0.5616, 0.3222], ["O", "1a", 0.6117, 0.6682, 0.7198], ["O", "1a", 0.6362, 0.2426, 0.9801], ["O", "1a", 0.6961, 0.725, 0.0288], ["O", "1a", 0.6923, 0.1588, 0.3023], ["O", "1a", 0.7336, 0.053, 0.6921], ["O", "1a", 0.7512, 0.9364, 0.4316], ["O", "1a", 0.7683, 0.2126, 0.5025], ["O", "1a", 0.7615, 0.7862, 0.2337], ["O", "1a", 0.7808, 0.0025, 0.0834], ["O", "1a", 0.8217, 0.8585, 0.8415], ["O", "1a", 0.8467, 0.3444, 0.693], ["O", "1a", 0.8394, 0.6441, 0.4215], ["O", "1a", 0.8347, 0.5395, 0.8555], ["O", "1a", 0.8439, 0.3104, 0.145], ["O", "1a", 0.9717, 0.0949, 0.8192], ["O", "1a", 0.975, 0.802, 0.0797], ["O", "1a", 0.978, 0.1099, 0.3685], ["O", "1a", 0.9818, 0.9002, 0.6539]], "relaxed_in": "r²SCAN+U (U = 1 eV on V)", "starting_structure": "a calculated one from the Materials Project"}, "values": {"mean_charges_e": {"Mg": 1.77, "V": 2.39, "P": 3.91, "O": -1.41}, "charges_of_unlike_sites_e": {"V1": 2.37, "V2": 2.37, "V3": 2.37, "V4": 2.32, "V5": 2.35, "V6": 2.36, "V7": 2.51, "V8": 2.51, "O1": -1.45, "O2": -1.42, "O3": -1.44, "O4": -1.43, "O5": -1.52, "O6": -1.32, "O7": -1.36, "O8": -1.42, "O9": -1.38, "O10": -1.4, "O11": -1.52, "O12": -1.38, "O13": -1.43, "O14": -1.42, "O15": -1.43, "O16": -1.44, "O17": -1.45, "O18": -1.43, "O19": -1.36, "O20": -1.41, "O21": -1.45, "O22": -1.33, "O23": -1.33, "O24": -1.38, "O25": -1.41, "O26": -1.4, "O27": -1.39, "O28": -1.3, "O29": -1.38, "O30": -1.34, "O31": -1.4, "O32": -1.44, "O33": -1.38, "O34": -1.45, "O35": -1.37, "O36": -1.35, "O37": -1.3, "O38": -1.46, "O39": -1.53, "O40": -1.52, "O41": -1.36, "O42": -1.34, "O43": -1.44, "O44": -1.4, "O45": -1.53, "O46": -1.52, "O47": -1.45, "O48": -1.45}, "mean_basin_volumes_Å3": {"Mg": 4.9, "V": 6.6, "P": 2.8, "O": 15.3}}, "ground_state": {"method": "r²SCAN+U", "program": "our DFT code", "energy_above_hull_meV_per_atom": 25, "magnetic_order": "ferromagnetic", "kind_of_order_is_decided_in_this_method": false}, "notes_on_the_results": {"notes": ["The remaining notes are on the crystal's structure and ground state.", "The magnetic order is undecided, since the lowest states are too close to rank with confidence.", "The gap depends on the order: in r²SCAN+U and on the same k-points, another state, with opposed spins and no net moment, has a gap that is 0.06 eV wider."]}, "run_times": {"this_property": ["Our DFT code, r²SCAN+U single point with Bader charges (69 atoms, 64 k-points, spin-polarised): 28 min on 16 vCPUs (Intel Xeon)."]}}